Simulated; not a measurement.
{"formula": "CaPtCuSi2", "space_group": "I-4m2", "property": "plasma frequency and Fermi velocity", "method": {"name": "r²SCAN", "program": "The DFT code and BoltzTraP2 26.3.1", "known_error": "In our tests on 28 metals, its plasma frequencies missed the measured ones by 13% in the median and were mostly too high, most of all in the magnets Fe and FeSn, at 1.7 and 2.6 times the measured."}, "notes": ["BoltzTraP2 interpolated the bands from 264 irreducible k-points. The sums over the Fermi surface are at 300 K, without spin–orbit coupling. The plasma frequency is Drude's, unscreened. All electrons are taken to have one mean free path λ, which isn't calculated. Correlations that make electrons heavier are left out."], "structure": {"cell": {"a": 4.116, "c": 9.878}, "sites": [["Ca", "2a", 0, 0, 0], ["Pt", "2c", 0, 0.5, 0.25], ["Cu", "2d", 0, 0.5, 0.75], ["Si", "4e", 0, 0, 0.379]], "relaxed_in": "r²SCAN", "starting_structure": "a calculated one from the Alexandria database"}, "values": {"plasma_frequency_eV": 5.4, "rms_fermi_velocity_1e5_m_per_s": 6.64, "resistivity_times_mean_free_path_1e-16_ohm_m2": 12.0, "lowest_plasma_frequency_eV": 5.31, "highest_plasma_frequency_eV": 5.59, "resistivity_times_mean_free_path_along_best_axis_1e-16_ohm_m2": 11.6, "resistivity_times_mean_free_path_along_worst_axis_1e-16_ohm_m2": 12.2}, "ground_state": {"method": "r²SCAN", "program": "dft", "energy_above_hull_meV_per_atom": 13, "magnetic_order": "none"}, "notes_on_the_results": {"notes": ["The plasma frequency is 5.31 eV in the ab plane and 5.59 along c, with a root mean square of 5.40. On their own k-mesh, these sums have 0.42 states per eV and atom at the Fermi level.", "The resistivity times λ is 12.2 × 10⁻¹⁶ Ω m² in the ab plane and 11.6 along c, with a harmonic mean of 12.0."]}, "run_times": {"this_property": ["r²SCAN single point with band energies, 3 runs (5 atoms, 512 k-points): from 15 s (bands at 89 k-points) to 24 s (bands at 264 k-points) on 4 vCPUs (AMD EPYC), summing to 62 s.", "BoltzTraP2, band interpolation and Boltzmann transport, 2 runs (5 atoms, 4 bands): 11 s (89 irreducible k-points) and 11 s (264 irreducible k-points) on 4 vCPUs (Intel Xeon).", "Together these used 5.6 vCPU-minutes."]}}